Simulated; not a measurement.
{"formula": "BaLaTe4", "space_group": "C2/m", "property": "orbital make-up of the electronic states", "method": {"name": "r²SCAN+rVV10, with Löwdin's projections of the states", "program": "our DFT code", "known_error": "In our tests on 61 crystals, our DFT code and VASP agreed within 0.05 eV on a centre and 1 point on a share nine times in ten, but another choice of orbitals often changes a share by 10 to 60% of itself, and typically moves a centre by 0.1 eV, or by 0.3 for an early metal's d and 0.7 for a metal's p."}, "notes": ["Our DFT code projects the states on free atoms' orbitals, made orthogonal by Löwdin's method, and our own script averages over energy, so counts and shares are approximate.", "A shell's centre is the mean energy of the middle 80% of its filled states, over all its element's atoms, and its marks are the means around their 10% and 90% points. Its count includes its share of the bonds, so a formally empty shell has one too.", "Energies are from the Fermi level, and states are counted down to −12 eV, or −17 for Ba 5p, La 5d, Te 5s and Te 5p. A shell may have gaps between its marks, so its centre is a mean and needn't be a level. Weight in a distant band can pull a mark far out, and the centre too.", "Densities of states are of both spins, and are converged to about 5%, except beside narrow peaks and in dips. Those at the Fermi level are averaged over about 0.1 eV, so beside a steep edge they take in its tail.", "The rest of the states lies in shells that aren't named, such as most elements' outer s, or in no orbital, as between the atoms. Most metals' empty p shells aren't projected on, so their neighbours' counts and shares take in part of that weight.", "The empty d shell of Ba is projected on for the shares, and not for the counts.", "The d shells of Ba and La are wide enough to take in part of the neighbours' states, so their weight in the filled states and at the Fermi level can be too high.", "The f shell of La is empty in the free atom, so its count is mixed in from other states, and its weight in the filled states and at the Fermi level depends much on the projection.", "These states are calculated without spin–orbit coupling, which would split Ba 5p and Te 5p."], "structure": {"cell": {"a": 16.134, "b": 6.27, "c": 10.82, "beta": 127.89}, "sites": [["Ba", "4i", 0.1022, 0, 0.3054], ["La", "4i", 0.3686, 0, 0.241], ["Te", "4i", 0.0973, 0, 0.6458], ["Te", "4i", 0.379, 0, 0.5522], ["Te", "8j", 0.1369, 0.2544, 0.0378]], "relaxed_in": "r²SCAN+rVV10", "starting_structure": "a calculated one, made by putting other elements into a structure from the Materials Project or the Crystallography Open Database and relaxing it with the learned potential PET-OMat"}, "values": {"filled_shells": {"Ba 5p": {"electrons_per_atom": 6.0, "centre_eV": -12.82, "lower_mark_eV": -13.0, "upper_mark_eV": -12.1}, "La 5d": {"electrons_per_atom": 2.0, "centre_eV": null, "lower_mark_eV": null, "upper_mark_eV": -0.7}, "La 4f": {"electrons_per_atom": 0.2, "centre_eV": -1.09, "lower_mark_eV": -4.0, "upper_mark_eV": -0.3}, "Te 5s": {"electrons_per_atom": 1.8, "centre_eV": -10.26, "lower_mark_eV": -11.8, "upper_mark_eV": -8.5}, "Te 5p": {"electrons_per_atom": 4.6, "centre_eV": -1.82, "lower_mark_eV": -4.0, "upper_mark_eV": -0.5}}, "states_at_the_fermi_level_per_eV_per_atom": 0.36, "mean_states_per_eV_per_atom_in_ranges_from_the_fermi_level": {"−1.5 to 0 eV": 1.06, "−0.3 to 0 eV": 0.61, "0 to 0.3 eV": 0.23, "0 to 1.5 eV": 0.1}, "shares_at_the_fermi_level_percent": {"Te 5p": 85, "La 5d": 4, "Ba 5d": 3, "La 4f": 3, "Te 5s": 2, "the rest": 2}, "states_at_the_fermi_level_per_eV_per_atom_of_its_element": {"Ba 5d": 0.075, "La 5d": 0.093, "La 4f": 0.057, "Te 5s": 0.012, "Te 5p": 0.46}}, "ground_state": {"method": "r²SCAN+rVV10", "program": "our DFT code", "energy_above_hull_meV_per_atom": 36, "magnetic_order": "none"}, "notes_on_the_results": {"notes": ["Part of La 5d lies far down, among the s bands, which pull its lower mark down to −9.3 eV, and can pull its centre too, which comes out at −2.50 eV, so neither is given as a value.", "Within 1.5 eV of the Fermi level the density of states, per eV and atom and averaged over about 0.1 eV, is highest (1.42) at −1.00 eV. It stays above half of that from −2.43 to −0.23 eV, which reaches beyond those 1.5 eV. Within 1.5 eV of the Fermi level it is lowest (0.065) at +1.25 eV."]}, "run_times": {"this_property": ["Our DFT code, r²SCAN+rVV10 single point with density of states, 2 runs (12 atoms, 7×7×7 k-mesh, 12×12×12 k-mesh for the density of states): 1.8 to 2.7 min each on 16 vCPUs (AMD EPYC).", "Of these, the runs added for the analysis of the shells (methods run: r²SCAN+rVV10) used 43 vCPU-minutes.", "Of these, the runs added for the analysis of the Fermi level (methods run: r²SCAN+rVV10) used 29 vCPU-minutes.", "A calculation may also rest on runs that weren't added for it."]}}